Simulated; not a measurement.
{"formula": "SrCaAu4", "space_group": "P6/mmm", "property": "electric field gradients and quadrupole couplings", "method": {"name": "r²SCAN", "program": "dft", "known_error": "These runs use's own PAW data, which differ from the ground state's."}, "notes": ["The gradients are for atoms at rest. Vzz is the tensor's principal value of largest size. A coupling is the size of eQVzz/h, for the isotope's tabulated quadrupole moment Q (Stone, IAEA, INDC(NDS)-0833, 2021).", "Spin–orbit coupling is left out, which can move the gradients at and beside Au. In our tests it moved some heavy elements' by next to nothing, and Bi's in Bi₂Se₃ by over half."], "caution": "Some of these results are doubtful; see the notes after them.", "values": {"sites": {"Sr": {"Vzz_1e21_V_per_m2": -0.97, "asymmetry": 0.0, "isotope": "87Sr", "quadrupole_coupling_size_MHz": 7.17, "highest_NQR_line_MHz": 1.19}, "Ca": {"Vzz_1e21_V_per_m2": 0.7, "asymmetry": 0.0, "isotope": "43Ca", "quadrupole_coupling_size_MHz": 0.692, "highest_NQR_line_MHz": 0.148}, "Au": {"Vzz_1e21_V_per_m2": 24.3, "asymmetry": 0.0, "Vzz_axis": "along c", "isotope": "197Au", "quadrupole_coupling_size_MHz": 322, "highest_NQR_line_MHz": 161}}}, "structure": {"cell": {"a": 4.724, "c": 7.453}, "sites": [["Sr", "1a", 0, 0, 0], ["Ca", "1b", 0, 0, 0.5], ["Au", "4h", "1/3", "2/3", 0.2738]], "relaxed_in": "r²SCAN", "starting_structure": "a guess, made by putting other elements into another crystal's structure, and relaxing or resizing it with learned potentials"}, "ground_state": {"method": "r²SCAN", "program": "dft", "energy_above_hull_meV_per_atom": 5, "magnetic_order": "none"}, "notes_on_the_results": {"notes": ["By Löwdin's projections in the DFT code, Au's d orbitals hold 9.75 electrons, and dxy + dx²−y² − (dxz + dyz)/2 − dz² is −0.03, with z along the axis of Vzz. These counts move charge from anions to cations, so they compare only between sites with like neighbours, and to about 0.03 electron. A positive imbalance makes Vzz more positive, but uneven p orbitals, which aren't counted, often outweigh it.", "The gradient at Au is less sure than the known error says. Those of linear gold(I) were 11 to 38% too small, and those of square-planar gold(III) up to 1.9 mm/s off, most of all where the measured one is near zero.", "At Sr and Ca, a coarser mesh of k-points may change the gradient by up to a quarter, or by 0.04 × 10²¹ V/m² where it is small.", "The remaining notes are on the crystal's structure and ground state.", "Learned potentials relaxed some other structures of this formula and put them higher, and DFT didn't calculate them, so one may still be lower."]}, "run_times": {"this_property": ["r²SCAN single point with electric field gradients (6 atoms, 3,179 k-points): 54 s on 4 vCPUs (Intel Xeon).", "r²SCAN single point with electric field gradients on a coarser k-mesh as a check (6 atoms, 1,764 k-points): 46 s on 4 vCPUs (Intel Xeon).", "r²SCAN single point (6 atoms, 847 k-points): 13 s on 4 vCPUs (AMD EPYC).", "Together these used 7.5 vCPU-minutes."]}}